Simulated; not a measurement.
{"formula": "Mn2CoInC", "space_group": "P4/mmm", "property": "magnetic moments under pressure", "method": {"name": "r²SCAN, from cells of slightly less and more volume with the shape and atoms relaxed, at 0 K", "program": "dft", "known_error": "In our tests of r²SCAN on three strongly magnetic metals, the net moment's fall with pressure was within 12% of the measured one in two of them, but three times too small in YFe₂, and in 29 crystals whose d ln m/d ln V was 1 or more, another meta-GGA found no magnetic order in half, and typically differed by a factor of two in the rest."}, "notes": ["r²SCAN can give V, Cr or Mn moments that are too large, or that the real metal lacks, and may then make it far too soft. In one test, on ten metals in which a third or more of the atoms were of those elements and had at least 1 μB, three bulk moduli were 24 to 43% below the measured ones, and the rest within 18%.", "The remaining notes are on the crystal's structure and ground state.", "r²SCAN puts the magnetic metals Cr, Fe and Co too low in energy beside many of their compounds, so one that has been made can seem unstable, most of all where that element is among its competing phases.", "r²SCAN can give a metal moments that are too large, or that the real one lacks, and can choose the wrong order.", "r²SCAN's large moments on Mn made several metals' volumes over 5% too large in our tests."], "structure": {"cell": {"a": 4.053, "c": 3.882}, "sites": [["Mn", "2e", 0, 0.5, 0.5], ["Co", "1a", 0, 0, 0], ["In", "1c", 0.5, 0.5, 0], ["C", "1b", 0, 0, 0.5]], "relaxed_in": "r²SCAN", "starting_structure": "a calculated one from the Alexandria database"}, "values": {"log_moment_slope_with_log_volume": 0.68, "hydrostatic_bulk_modulus_GPa": 147}, "ground_state": {"method": "r²SCAN", "program": "dft", "energy_above_hull_meV_per_atom": 109, "magnetic_order": "ferromagnetic"}, "notes_on_the_results": {"notes": ["With 2% less and more volume (steps of 0.02 in ln V), and the shape and atoms relaxed, in the same magnetic order, the pressure changes by +3.05 and −2.82 GPa, which is a bulk modulus of 147 GPa. Each 1% of volume changes a by 0.36% and c by 0.28%.", "The integral of the spin density's size, which is 1.76 μB per atom, changes by −1.40% when squeezed and by +1.33% when stretched, so d ln m/d ln V is 0.68. The net moment changes by −0.089 and +0.080 μB per formula unit."]}, "run_times": {"this_property": ["r²SCAN relaxation in a fixed cell, 5 runs (5 atoms, 1,296 k-points, spin-polarised, 1 step): 3 to 12 s each on 16 vCPUs, summing to 40 s."]}}